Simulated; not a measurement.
{"formula": "CoNi5", "space_group": "C2/m", "property": "surface energy and work function", "of": {"face": "(0 0 1)", "termination": "half a plane of Ni, with Ni at 0.80 Å, Ni at 1.59 Å and Co at 2.39 Å beneath it as cut"}, "method": {"name": "r²SCAN on a slab", "program": "dft", "known_error": "In our r²SCAN tests on four faces of Fe and Ni, work functions were 0.25 to 1.0 eV too low, and Fe's mean surface energy matched measurement; other magnets' are untested."}, "notes": ["The slab was started in the crystal's magnetic order, and no other was tried at the face.", "The surface stress is rough: in our test on one face of a metal, it went from 0.8 to 1.9 N/m with the mesh and the thickness.", "The moments are sizes, for each element's outermost atoms, however deep those lie. Each is within a sphere whose radius is about 0.4 of its atom's shortest bond, so a change in that bond at the face changes the value by that alone.", "The cut leaves half of one plane on each side, and a face that ends in a whole plane can have very different values.", "The cut breaks 60.5 Ni–Ni (2.45 to 2.48 Å) and 7.6 Co–Ni (2.45 Å) bonds per nm², for the two new faces together.", "The slab is bare and stoichiometric. A learned potential (PET-OMat) chose its cut and starting positions, from which r²SCAN relaxed it. A reconstruction may have been missed, and no other thickness was tried.", "The remaining notes are on the crystal's structure and ground state.", "r²SCAN puts the magnetic metals Cr, Fe and Co too low in energy beside many of their compounds, so one that has been made can seem unstable, most of all where that element is among its competing phases.", "r²SCAN can give a metal moments that are too large, or that the real one lacks, and can choose the wrong order."], "values": {"surface_energy_J_per_m2": 2.49, "work_function_eV": 4.54, "tensile_surface_stress_averaged_over_directions_N_per_m": 2.1, "outer_atoms_move_out_from_slab_middle_A": {"Ni": -0.13}, "moment_within_spheres_of_topmost_atoms_μB": {"Ni": 0.87, "Co": 2.03}, "their_moment_within_spheres_in_the_crystal_μB": {"Ni": 0.82, "Co": 1.99}}, "structure": {"cell": {"a": 10.784, "b": 2.454, "c": 4.908, "beta": 103.1}, "sites": [["Co", "2a", 0, 0, 0], ["Ni", "2c", 0, 0, 0.5], ["Ni", "4i", 0.3332, 0, 0.1663], ["Ni", "4i", 0.3346, 0, 0.6666]], "relaxed_in": "r²SCAN", "starting_structure": "a calculated one from the Alexandria database", "slab": {"atoms": 36, "thickness_A": 14.3, "surface_cell": {"a": 2.45, "b": 10.78, "gamma": 90.0}}}, "ground_state": {"method": "r²SCAN", "program": "dft", "energy_above_hull_meV_per_atom": 9, "magnetic_order": "ferromagnetic"}, "notes_on_the_results": {"notes": ["Another cut of this face gives 2.49 J/m², as the mean of its two sides."]}, "run_times": {"this_property": ["The learned potential PET-OMat, first guess at the structure, which DFT may not use (6 atoms): 6 s on 4 vCPUs (Intel Xeon).", "The learned potential PET-OMat, screening and relaxations of candidate slabs, 4 runs (at most 96 atoms): from 20 s (1 face) to 2.0 min (14 faces) on 16 vCPUs (AMD EPYC), summing to 3.8 min.", "r²SCAN relaxation in a fixed cell, 4 runs (spin-polarised, cell with vacuum, 4 steps): from 26 s (12 atoms, 120 k-points) to 2.9 min (18 atoms, 105 k-points) on 16 vCPUs (AMD EPYC), summing to 7.0 min.", "r²SCAN single point, 8 runs (spin-polarised): from 44 s (12 atoms, 276 k-points, cell with vacuum) to 3.3 min (36 atoms, 138 k-points, cell with vacuum) on 16 vCPUs (AMD EPYC), summing to 14 min.", "Together these used 6.5 vCPU-hours.", "These runs were for 4 cuts of its faces together."]}}